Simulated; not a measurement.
{"subject": "Segregation of S in place of Si to the coincidence interface of Pnma NiSi(010) with Ta-terminated WC-type TaN(0001)", "series": ["Guests in place of Si at the coincidence interface of Pnma NiSi(010) with Ta-terminated WC-type TaN(0001), in which the guest changes", "S in place of Si at the interfaces of NiSi (MnP type), in which the other material or the faces that meet changes"], "method": "Plane-wave PAW r²SCAN, at a cutoff of 510 eV, with no spin–orbit coupling, zero-point energy or entropy. The periodic cell has 277 sites and one guest for every 1.42 nm² of the interface, 7.6 Å from its images. Its size is fixed, and its second interface, whose atoms are held, is 12.4 Å away across the NiSi. The learned potential PET-MAD proposed forms at the interface from 98 starts. r²SCAN relaxed 7 of those forms, mostly the likeliest to be lowest. The perfect crystal, in a cell of 96 sites, was searched likewise. Throughout, the perfect crystal included, the guest replaces one Si atom. It may prefer another sort of site, which isn't compared here. A guest beside a vacancy wasn't tried, and a large one may lie lower there. Nor was it tried on the sites of the TaN or inside that, where it may lie lower. Relaxations ran to 0.015 eV/Å, looser than the program's default, on 3 k-points with a Gaussian smearing of 0.25 eV. Each energy is a single point on 19 k-points, at a smearing of 0.15 eV, with a search for lower electronic states, extrapolated to no smearing. In those the program solves a few k-points and interpolates to the rest, which isn't its default, and the search's trials take a coarser mesh. The other cells' meshes are about as dense. The other methods are such single points on r²SCAN's lowest structures, scaled to their own volume of NiSi: PBEsol (480 eV, lengths × 0.9978) and RPBE (480 eV, lengths × 1.0162). Neighbours are an element's atoms up to 1.25 times as far as its nearest. A segregation energy is a form's energy less that of the guest's lowest form in the perfect crystal, so a negative one means that the interface binds it. Whether the guest would dissolve or precipitate isn't tested.", "known_errors": "In our tests on 6 cases at interfaces, twice the area moved the lowest segregation energy by 0.04 eV on average (8% of the mean size, and at most 0.11 eV), and the change in the work of separation by 0.07 eV on average (8% of the mean size, and at most 0.18 eV). Harder searches on other potentials found a form over 0.05 eV lower, in the bulk or at the interface, in none of 20 random cases, and on the faces in 4 of 20. None of those tests had a compound wire or SiO2. ", "lab_check": "Too few measurements could be compared to pass or fail our segregation energies at interfaces. Against the only one, a loosely measured enthalpy at Al's interface with Al₂O₃, r²SCAN bound the guest too weakly, by 57% of the measured size.", "clean_interface": {"method": "r²SCAN", "surface_cells_of_wire_and_partner": [5, 19], "angle_between_their_shortest_lattice_vectors_deg": 7.4, "wire_strain_percent": 0, "partner_principal_strains_percent": [3.5, -3.0], "wire_thickness_A": 12.4, "partner_thickness_A": 10.9, "wire_atoms_in_a_full_layer": 20, "wire_atoms_added_at_the_interface": 4, "wires_outer_layers": [{"atoms": 24, "spacing_from_the_partners_first_layer_A": 2.2}], "pairs_across_the_interface": {"Ni-N": {"shortest_A": 3.49}, "Ni-Ta": {"shortest_A": 2.49, "within_3.53_A": {"pairs_per_nm2": 27.4, "mean_A": 2.88}}, "Si-N": {"shortest_A": 3.63}, "Si-Ta": {"shortest_A": 2.53, "within_3.37_A": {"pairs_per_nm2": 25.3, "mean_A": 2.79}}}, "work_of_separation_J_m2": 4.55, "parted_face": "The faces keep the interface's own arrangement or number of atoms, so they aren't both perfect.", "work_of_adhesion_against_a_perfect_face_J_m2": 4.51, "work_of_parting_one_layer_within_the_wire_J_m2": 3.08, "found_by": "learned potentials' searches over translations and the number of the wire's formula units, with the lowest forms relaxed in r²SCAN. The orientation and termination were chosen, and the interface was kept sharp.", "antisites": "The clean interface already has Si near a site of the crystal's Ni (1.1 Å from the plane). Sites here are named by their atoms in the clean cell. So a guest or vacancy in such an atom's place is really on the other sublattice, and its binding includes that antisite's removal, while the other element in its place restores the crystal's order."}, "in_the_perfect_crystal": [{"form": "in place of Si", "r²SCAN": {"site_without_the_guest": {"neighbours": "6 Ni at a mean 2.34 Å and 4 Si at a mean 2.91 Å", "Voronoi_volume_A3": 12.3}, "guest_to_neighbours_A": {"Ni": [2.19, 2.32, 2.33, 2.33, 2.36, 2.36], "Si": [2.75, 2.75, 3.17, 3.28, 3.31, 3.31, 3.35, 3.35, 3.37, 3.37]}, "guest_Voronoi_volume_A3": 12.4, "largest_move_of_the_host_A": 0.08, "guest_Bader_charge_e": -0.65}}], "at_the_interface": [{"form": "in place of Si, 1.0 Å from the plane", "such_places_per_nm2": 0.7, "r²SCAN": {"site_without_the_guest": {"neighbours": "5 Ni at a mean 2.36 Å, 3 Ta at a mean 2.74 Å and 2 Si at a mean 2.77 Å", "Voronoi_volume_A3": 12.6}, "guest_off_that_site_A": 0.38, "guest_to_neighbours_A": {"Ni": [2.18, 2.19, 2.23], "Ta": [2.44, 2.5, 2.56], "Si": [3.0, 3.18, 3.48, 3.5, 3.7]}, "guest_Voronoi_volume_A3": 12.8, "largest_move_of_the_host_A": 0.21, "guest_Bader_charge_e": -1.02, "segregation_energy_eV": -0.84}}, {"form": "in place of Si, 1.1 Å from the plane", "such_places_per_nm2": 0.7, "r²SCAN": {"site_without_the_guest": {"neighbours": "5 Ni at a mean 2.37 Å, 3 Ta at a mean 2.84 Å and 5 Si at a mean 3.14 Å", "Voronoi_volume_A3": 12.9}, "guest_to_neighbours_A": {"Ni": [2.14, 2.23, 2.37, 2.5], "Ta": [2.42, 2.72, 2.82]}, "guest_Voronoi_volume_A3": 13.1, "largest_move_of_the_host_A": 0.28, "guest_Bader_charge_e": -0.94, "segregation_energy_eV": -0.79}}, {"form": "in place of Si, 1.2 Å from the plane (the roomiest site)", "such_places_per_nm2": 0.7, "r²SCAN": {"site_without_the_guest": {"neighbours": "4 Ni at a mean 2.46 Å, 4 Si at a mean 2.75 Å and 3 Ta at a mean 2.80 Å", "Voronoi_volume_A3": 13.9}, "guest_off_that_site_A": 0.5, "guest_to_neighbours_A": {"Ta": [2.43, 2.45, 2.47], "Si": [2.6, 2.79, 3.0], "Ni": [2.63, 2.8, 2.91, 3.0, 3.24], "N": [3.2]}, "guest_Voronoi_volume_A3": 14.8, "largest_move_of_the_host_A": 0.23, "guest_Bader_charge_e": -1.05, "segregation_energy_eV": -0.68}}, {"form": "in place of Si, 1.0 Å from the plane", "such_places_per_nm2": 0.7, "r²SCAN": {"site_without_the_guest": {"neighbours": "5 Ni at a mean 2.39 Å, 3 Ta at a mean 2.71 Å and 4 Si at a mean 3.05 Å", "Voronoi_volume_A3": 12.8}, "guest_off_that_site_A": 0.32, "guest_to_neighbours_A": {"Ni": [2.18, 2.25, 2.36, 2.71], "Ta": [2.45, 2.52, 2.83]}, "guest_Voronoi_volume_A3": 13.2, "largest_move_of_the_host_A": 0.14, "guest_Bader_charge_e": -0.96, "segregation_energy_eV": -0.64}}, {"form": "in place of Si, 1.0 Å from the plane", "such_places_per_nm2": 0.7, "r²SCAN": {"site_without_the_guest": {"neighbours": "5 Ni at a mean 2.40 Å, 3 Ta at a mean 2.76 Å and 7 Si at a mean 3.30 Å", "Voronoi_volume_A3": 13.9}, "guest_to_neighbours_A": {"Ni": [2.29, 2.4, 2.4, 2.59], "Ta": [2.49, 2.5, 2.69], "Si": [3.05, 3.29, 3.3, 3.45, 3.56, 3.72, 3.75, 3.79]}, "guest_Voronoi_volume_A3": 14.1, "largest_move_of_the_host_A": 0.2, "guest_Bader_charge_e": -0.94, "segregation_energy_eV": -0.57}}, {"form": "in place of Si, 0.7 Å from the plane", "such_places_per_nm2": 0.7, "r²SCAN": {"site_without_the_guest": {"neighbours": "3 Ni at a mean 2.40 Å, 2 Ta at a mean 2.65 Å and 5 Si at a mean 2.68 Å", "Voronoi_volume_A3": 13.5}, "guest_off_that_site_A": 1.06, "guest_to_neighbours_A": {"Si": [2.25, 2.54], "Ta": [2.4, 2.42, 2.56], "Ni": [2.41, 2.97]}, "guest_Voronoi_volume_A3": 14.4, "largest_move_of_the_host_A": 0.44, "guest_Bader_charge_e": -1.29, "segregation_energy_eV": -0.53}}, {"form": "in place of Si, 1.1 Å from the plane (the tightest site)", "such_places_per_nm2": 0.7, "r²SCAN": {"site_without_the_guest": {"neighbours": "6 Ni at a mean 2.33 Å, 3 Ta at a mean 2.76 Å and 6 Si at a mean 3.35 Å", "Voronoi_volume_A3": 11.7}, "guest_to_neighbours_A": {"Ni": [2.08, 2.11, 2.14], "Ta": [2.52, 2.64, 2.7]}, "guest_Voronoi_volume_A3": 11.7, "largest_move_of_the_host_A": 0.19, "guest_Bader_charge_e": -0.96, "segregation_energy_eV": -0.15}}], "lowest_form": {"segregation_energy_eV": {"r²SCAN": -0.84, "PBEsol": -0.77, "RPBE": -0.74}, "agreement": "The methods agree on the sign. In r²SCAN, PBEsol and RPBE the interface binds the guest. They span 0.10 eV, or 12% of the largest."}, "cohesion": {"method": "The cell is parted between its two materials by 13 Å of vacuum, with a dipole correction, and relaxed. The change in the work of separation is the guest's energy on the faces less that in its lowest form at the interface (Rice and Wang's measure), so a positive one strengthens it and a negative one embrittles it. This is ideal brittle parting, with no plasticity, and it matters only as far as the guest gathers there. r²SCAN relaxed 8 forms on the faces, all but one from the potential. The two materials stay joined at the cell's second interface.", "lab_check": "This sort missed its lab check, of the sign of a guest's effect on adhesion. With the guest in the lowest form that counted on either face, r²SCAN (in some cases r²SCAN+rVV10) had the right sign in 12 of 13 cases where it lowers a measured adhesion, and in 6 of 11 where it raises one (3 of 11 before we found values on oxides' faces unsound, and stopped counting them). With the guest kept on the wire's face those were 9 of 13 and 9 of 11. Most of the measurements are loose, and a bare face can be far more reactive than a real one.", "doubts": ["Some of these results are doubtful; see the notes after them."], "with_the_guest_on_the_face_of_the_wire": {"form": "in place of Si, in the outermost plane of the face of NiSi", "r²SCAN": {"site_without_the_guest": {"neighbours": "3 Si at a mean 2.41 Å and 1 Ni at a mean 2.38 Å"}, "guest_off_that_site_A": 0.4, "guest_to_neighbours_A": {"Si": [2.23, 2.26], "Ni": [2.29]}, "largest_move_of_the_host_A": 0.91, "guest_Bader_charge_e": -1.16, "change_in_work_function_eV": -0.03, "segregation_energy_eV": -2.69}, "change_in_work_of_separation_eV_per_guest": {"r²SCAN": -1.85, "PBEsol": -1.86, "RPBE": -1.83}}, "with_the_guest_on_the_face_of_the_other_material": {"form": "1.7 Å beyond the outermost plane of the face of TaN, with one Si site left empty on the other face", "r²SCAN": {"site_without_the_guest": {"neighbours": "4 Ni at a mean 2.44 Å and 4 Si at a mean 2.75 Å"}, "guest_to_neighbours_A": {"Ta": [2.43, 2.47, 2.49], "N": [3.18]}, "largest_move_of_the_host_A": 0.44, "guest_Bader_charge_e": -1.04, "change_in_work_function_eV": 0.02, "segregation_energy_eV": -4.76}}, "notes_on_the_results": {"doubts": ["Relaxed again without the guest, the host of the form on the NiSi ends in another form, 0.13 eV below the clean parted cell in r²SCAN. The guest's energies there count from that host. If it takes that form only once the guest has gone, they're too high by as much.", "In r²SCAN, on the faces, the cell without the guest is magnetic, which may be an artefact.", "The clean NiSi parts more easily within itself, so this isn't where the joint would break, and its own atoms may also gain by staying on the other face."]}}, "structure": {"about": "The lowest form at the interface, relaxed in r²SCAN, in Å, from the guest outwards. The interface is normal to z.", "cell": [[5.11, 5.57, 0.0], [-15.33, 11.14, 0.0], [-0.8, 1.39, 23.283]], "atoms": "S 0.00 0.00 0.00; Ni -0.46 -2.11 -0.25; Ni 0.83 1.93 -0.62; Ni -1.68 1.38 -0.49; Ta 1.46 -0.78 1.79; Ta -0.39 1.62 1.86; Ta -1.54 -0.96 1.81; Ni -1.75 -0.84 -2.17; Si 1.93 0.63 -2.21; Ni 1.23 -1.61 -2.24; Si 2.84 -1.40 -0.33; N -0.13 -0.05 3.27; Si -2.70 -2.16 -0.40; Si -0.88 2.60 -2.18; Ni -3.53 -0.15 -0.20; Ta 2.56 1.91 1.81; Si -0.02 -0.27 -3.69; Ni 3.46 1.18 -0.56; Ni 1.66 -3.36 -0.38; Si -0.61 -3.00 -2.27; Ta 0.35 -3.46 1.79; Ta -3.34 1.39 1.81; Si -3.43 0.79 -2.20; Ni 0.82 1.95 -3.74; N 0.97 2.58 3.30; N 2.81 0.23 3.26; Ni -1.76 1.25 -3.81; N -1.22 -2.68 3.25; N 1.75 -2.43 3.22; Si -3.09 3.11 -0.45; Ni 3.73 -0.78 -2.29; N -1.97 2.31 3.28; N -3.09 -0.32 3.26; Ta 4.37 -0.44 1.79; Ta -2.16 4.00 1.83; Ta 3.37 -3.11 1.74; Ta -4.42 -1.35 1.81; Ta 1.49 -0.75 4.68; Ta -0.38 1.61 4.72; Ta -1.46 -1.03 4.70; Ni -4.31 -1.48 -2.16; Si -2.62 -2.11 -3.77; Si 2.70 -2.07 -3.90; Ni -4.94 1.86 -0.44; Ni 3.48 1.30 -3.86; Ni 0.97 -3.57 -3.95; Ni 5.02 -2.04 -0.31; Ni -1.80 4.68 -2.29; Si 5.54 0.23 -0.46; Si 2.09 -4.66 -2.22; Ta 2.57 1.90 4.70; Ni -1.64 -0.81 -5.42; Ni 0.96 -1.45 -5.46; Ta 0.41 -3.38 4.67; Si 1.81 0.73 -5.44; Si -5.79 -0.41 -0.35; Si -2.70 3.47 -3.92; Ta -3.33 1.33 4.69; Ni 3.85 -4.45 -0.55; N -0.87 4.95 3.28; Si 4.63 -3.03 -2.36; Si -0.79 2.57 -5.43; N 4.73 -2.12 3.23; N -0.11 -0.06 6.14; Ni -4.39 1.99 -3.88; Ni -3.05 5.40 -0.26; N -4.91 2.03 3.24; Si -0.73 -2.96 -5.51; Ta 2.28 -5.69 1.68; Ni -4.35 4.10 -2.18; Ta 0.70 4.26 4.70; Ta 4.45 -0.45 4.66; Si -3.37 0.68 -5.48; Ta 3.38 -3.09 4.64; Si -5.28 -0.21 -3.81; Ta -2.25 3.97 4.69; Ta -5.15 3.71 1.70; Si 5.24 -0.16 -4.00; Ta -6.27 1.07 1.82; Ni 3.53 -0.76 -5.56; N 5.79 0.51 3.22; N 0.97 2.59 6.15; Ni 6.23 -1.25 -2.30; N 2.85 0.23 6.12; N 3.65 -4.74 3.19; N 1.77 -2.40 6.10; N -1.19 -2.69 6.14; Ni 3.52 -4.24 -4.04; N -3.84 4.66 3.22; N -1.98 2.31 6.14; N -3.06 -0.34 6.14; Ni -4.22 -1.49 -5.41; Si -6.09 2.63 -2.34; Si -0.02 -0.18 -7.08; Ta 6.33 -2.77 1.83; Si 6.09 -4.11 -0.37; Ni 0.82 2.00 -7.07; Ni -1.73 1.28 -7.09; Ni -1.67 4.75 -5.59; Si -7.26 2.07 -0.32; Si -3.37 6.37 -2.35; Si -5.38 5.40 -0.45; Si 1.87 -4.84 -5.64; Ni 3.58 -6.37 -2.40; Ta 2.31 -5.72 4.62; Ta 5.25 -5.40 1.77; Ta 1.51 -0.75 7.56; Ta -0.38 1.61 7.60; Ta -1.45 -1.03 7.60; Ta -4.13 6.38 1.80; Si 4.42 -2.96 -5.74; Si 7.56 -1.97 -0.50; Si -2.63 -2.04 -7.10; Si 2.53 -2.01 -7.18; Ta -5.20 3.68 4.64; Ta -6.28 1.05 4.68; N -0.90 4.94 6.13; N 4.74 -2.10 6.09; Ni 3.37 1.35 -7.15; Ni 0.84 -3.53 -7.21; N -4.94 2.02 6.11; Ni -6.92 1.33 -4.02; Ni 6.01 -3.57 -4.16; Ni -4.22 4.10 -5.63; Si 4.83 -6.65 -0.47; Ta 2.58 1.89 7.59; Ta 0.43 -3.38 7.56; Ta 6.35 -2.79 4.66; Ta -3.33 1.33 7.57; Si -2.61 3.44 -7.23; N 5.81 0.53 6.10; Si -5.14 5.37 -4.00; Ni 6.09 -1.45 -5.74; N 7.70 -1.80 3.21; N 3.66 -4.75 6.07; Si -5.90 2.59 -5.65; N -3.87 4.65 6.10; Ni -4.28 1.96 -7.20; N 6.62 -4.45 3.23; Ni -6.76 4.84 -2.44; N -6.79 4.36 3.19; N -7.87 1.72 3.25; Ta 0.70 4.25 7.58; Si 6.89 -4.79 -2.53; Si 5.13 -5.82 -4.09; Ta 4.47 -0.44 7.56; Si -5.12 -0.25 -7.16; Ta 3.40 -3.08 7.52; Ni -4.43 7.61 -0.61; Ta -2.26 3.97 7.58; Ta -4.14 6.31 4.66; Ta 5.27 -5.43 4.64; Si 7.65 -2.01 -4.04; Si 5.10 -0.11 -7.27; Ni -1.61 -0.80 -8.70; Ni 0.92 -1.40 -8.74; Ta -8.18 3.38 1.76; N -0.13 -0.05 9.04; Si 1.70 0.86 -8.86; Ni 3.38 -4.23 -7.36; Si -3.33 6.30 -5.74; Si -7.91 4.63 -0.48; Si -0.77 2.42 -8.83; Ni 3.52 -6.37 -5.76; Si -0.78 -2.95 -8.80; Ni 8.36 -4.19 -0.80; Si -3.27 0.69 -8.78; N 0.98 2.58 9.01; Si -7.74 3.55 -4.08; N 2.88 0.22 9.00; N 1.81 -2.43 8.95; Ta -7.12 6.00 1.72; Ni 3.43 -0.63 -8.82; N -1.18 -2.71 9.03; N -3.07 -0.33 9.01; N -2.00 2.31 9.02; N 5.53 -7.08 3.19; Ni 6.06 -7.03 -2.37; N -5.75 6.99 3.20; Ni -4.30 7.58 -4.08; Ta 2.32 -5.72 7.53; Ta 9.28 -2.49 1.66; Ta -6.29 1.04 7.54; Ta -5.22 3.68 7.54; Ni -4.18 -1.50 -8.83; N 7.70 -1.80 6.08; Ta -8.17 3.38 4.64; N 6.62 -4.45 6.08; Ni -1.54 4.67 -8.76; Ni -6.74 4.78 -5.75; Ni -6.77 1.31 -7.33; N -6.82 4.36 6.08; N -7.90 1.72 6.09; Si 9.46 -3.01 -2.41; Ni 5.93 -3.59 -7.52; Ta 6.35 -2.78 7.53; Si 6.91 -4.85 -5.84; N -0.91 4.95 8.99; Si 4.19 -2.88 -9.02; Si 1.71 -4.76 -9.04; N 4.78 -2.09 8.96; Ni 8.52 -4.23 -4.14; Ta -7.10 6.02 4.63; N -4.93 2.03 8.96; Si -5.10 5.37 -7.39; Ta 1.48 -0.80 10.41; Ta -0.45 1.66 10.50; Si -0.23 -0.91 -10.61; Ta -1.50 -1.02 10.51; Ta 5.27 -5.42 7.53; Ta -4.14 6.31 7.55; Ta 9.30 -2.49 4.62; Ni -4.08 4.09 -9.00; Ni -1.63 1.05 -10.54; N 5.84 0.52 8.99; Si 5.07 -5.78 -7.52; Ni 0.73 2.07 -10.54; N 3.71 -4.73 8.94; N -3.88 4.66 8.99; Si 7.62 -2.09 -7.43; N 5.54 -7.08 6.07; Ni 5.91 -1.38 -9.02; Si 2.41 -1.64 -10.49; N -5.75 6.99 6.08; Ta 2.54 1.82 10.48; Ni 6.05 -7.04 -5.82; Si -5.56 2.36 -9.15; Ta 0.45 -3.36 10.46; Ta -3.38 1.35 10.44; Si -2.65 -1.76 -10.60; Ni 0.69 -3.33 -10.56; Ni 3.24 1.55 -10.50; Si -7.64 3.50 -7.47; Ta 0.69 4.25 10.45; Ta 3.43 -3.06 10.36; Si -3.16 6.22 -9.05; Ta 4.53 -0.41 10.51; Ta -2.25 3.98 10.50; Si -3.12 2.84 -10.68; Si -0.44 4.19 -10.70; Si 9.49 -2.99 -5.81; Ni 3.35 -6.38 -9.07; Ta -8.18 3.38 7.51; Ni -4.14 0.68 -10.83; Si 4.95 0.02 -10.66; Ni 3.11 -3.95 -10.72; N 7.70 -1.81 8.95; Ta -7.10 6.01 7.53; N 6.60 -4.44 8.95; N -7.92 1.73 8.94; N -6.85 4.36 8.93; Ta 2.39 -5.71 10.40; Ni 8.53 -4.27 -7.46; Ni -9.33 2.00 -7.48; Ta -6.34 1.10 10.36; Ta 9.30 -2.49 7.52; Ni -6.64 4.72 -9.10; Ta -5.27 3.69 10.40; Ta 6.34 -2.78 10.42; Si 6.95 -4.87 -9.22; Ni 5.62 -3.62 -10.63; Ni -6.62 1.03 -10.66; N -5.74 6.98 8.96; Ta -4.15 6.31 10.49; Ta 5.29 -5.47 10.44; Si -5.04 5.38 -10.72; Ni 6.10 -7.02 -9.22; Si 4.77 -5.79 -10.78; Si 7.32 -2.18 -10.68; Si 9.51 -2.96 -9.14; Si -7.45 3.42 -10.75; Ta -8.20 3.37 10.37; N -9.79 4.05 8.94; Ta -7.17 6.03 10.42; Ta 9.30 -2.54 10.39; Ni -9.20 1.97 -10.66; Ni 8.60 -4.20 -10.76"}, "run_times": ["relaxations with the learned potential PET-MAD, which propose the guest's sites, 3 runs (96 to 277 atoms): 59 to 1,051 s each on 16 vCPUs (AMD EPYC).", "r²SCAN relaxation, 2 runs (96 atoms): 144 to 197 s each on 8 vCPUs (AMD EPYC, Intel Xeon).", "r²SCAN single point, with a search for lower electronic states, in the DFT code, 2 runs (96 atoms): 654 to 1,480 s each on 8 vCPUs (AMD EPYC, Intel Xeon).", "PBEsol stresses of the perfect crystal, for its lattice, in the DFT code (8 atoms): 54 s on 16 vCPUs (AMD EPYC).", "PBEsol single point, with a search for lower electronic states, in the DFT code, 2 runs (96 atoms): 197 to 303 s each on 8 vCPUs (AMD EPYC).", "RPBE stresses of the perfect crystal, for its lattice, in the DFT code (8 atoms): 49 s on 16 vCPUs (AMD EPYC).", "RPBE single point, with a search for lower electronic states, in the DFT code, 2 runs (96 atoms): 293 to 422 s each on 8 vCPUs (AMD EPYC).", "r²SCAN relaxation, 9 runs (277 atoms): 584 to 1,174 s each on 16 vCPUs (AMD EPYC, Intel Xeon).", "r²SCAN single point, with a search for lower electronic states, in the DFT code, 2 runs (277 atoms): 90 to 620 s each on one H200.", "r²SCAN single point, with a search for lower electronic states, in the DFT code, 7 runs (277 atoms): 1,434 to 2,196 s each on 32 vCPUs (AMD EPYC, Intel Xeon).", "PBEsol single point, with a search for lower electronic states, in the DFT code, 5 runs (277 atoms): 49 to 87 s each on one H100.", "PBEsol single point, with a search for lower electronic states, in the DFT code, 2 runs (277 atoms): 42 to 70 s each on one H200.", "RPBE single point, with a search for lower electronic states, in the DFT code, 5 runs (277 atoms): 57 to 96 s each on one H100.", "RPBE single point, with a search for lower electronic states, in the DFT code, 2 runs (277 atoms): 54 to 83 s each on one H200.", "r²SCAN relaxation (277 atoms): 28 s on one H200.", "r²SCAN relaxation, 13 runs (277 atoms): 29 to 64 s each on one H100.", "r²SCAN single point, with a search for lower electronic states, in the DFT code, 4 runs (277 atoms): 587 to 741 s each on one H100."]}